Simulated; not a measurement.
{"formula": "Sr2MnCrO6", "space_group": "P4/mmm", "property": "plasma frequency and Fermi velocity", "method": {"name": "r²SCAN+U (U = 1.7 eV on Mn and 1 eV on Cr)", "program": "The DFT code and BoltzTraP2 26.3.1", "known_error": "In our tests on 28 metals, its plasma frequencies missed the measured ones by 13% in the median and were mostly too high, most of all in the magnets Fe and FeSn, at 1.7 and 2.6 times the measured."}, "notes": ["BoltzTraP2 interpolated the bands from 180 irreducible k-points. The sums over the Fermi surface are at 300 K, without spin–orbit coupling. The plasma frequency is Drude's, unscreened. All electrons are taken to have one mean free path λ, which isn't calculated. Correlations that make electrons heavier are left out.", "These figures depend on the U, and this method can leave a real Mott insulator metallic.", "These are the figures of the magnetic order that is given, and can change much with that order.", "The remaining notes are on the crystal's structure and ground state.", "r²SCAN+U can choose the wrong magnetic order, or give one to a crystal that really has none."], "caution": "The crystal's structure or ground state is in some doubt; see the notes after the results.", "values": {"plasma_frequency_eV": 1.77, "rms_fermi_velocity_1e5_m_per_s": 2.27, "resistivity_times_mean_free_path_1e-16_ohm_m2": 37.0, "lowest_plasma_frequency_eV": 1.29, "highest_plasma_frequency_eV": 2.46, "resistivity_times_mean_free_path_along_best_axis_1e-16_ohm_m2": 20.4, "resistivity_times_mean_free_path_along_worst_axis_1e-16_ohm_m2": 62.3, "spin_polarisation_of_current_percent": -100}, "structure": {"cell": {"a": 5.4, "c": 3.788}, "sites": [["Sr", "2e", 0, 0.5, 0.5], ["Mn", "1a", 0, 0, 0], ["Cr", "1c", 0.5, 0.5, 0], ["O", "1b", 0, 0, 0.5], ["O", "1d", 0.5, 0.5, 0.5], ["O", "4j", 0.248, 0.248, 0]], "relaxed_in": "r²SCAN+U (U = 1.7 eV on Mn and 1 eV on Cr)", "starting_structure": "a calculated one from the Materials Project"}, "ground_state": {"method": "r²SCAN+U", "program": "dft", "energy_above_hull_meV_per_atom": 39, "magnetic_order": "ferrimagnetic"}, "notes_on_the_results": {"notes": ["The plasma frequency is 1.29 eV in the ab plane and 2.46 along c, with a root mean square of 1.77.", "The resistivity times λ is 62.3 × 10⁻¹⁶ Ω m² in the ab plane and 20.4 along c, with a harmonic mean of 37.0.", "The mean plasma frequency is 0.01 eV for the majority spin and 1.77 eV for the minority spin, which add in squares. In these sums the two spins have 0.00 and 0.26 states per eV and atom. With one relaxation time, the current's spin polarisation is 100%, in favour of the minority spin.", "The remaining notes are on the crystal's structure and ground state.", "The Cr ions lie on a symmetry axis and, by a rough count from the net moment, may have their d level partly filled, and no run started from a Jahn–Teller distortion that alternates from ion to ion. So r²SCAN+U could have missed a gap that needs such a distortion, or an order of the orbitals or charges.", "The crystal comes out as a metal with its U, which suits insulators: a U favours moments, and an order of charges or orbitals that would open a gap can be missed."]}, "run_times": {"this_property": ["r²SCAN+U single point with band energies, 3 runs (10 atoms, 784 k-points, spin-polarised): from 15 s (bands at 80 k-points) to 25 s (bands at 320 k-points) on 16 vCPUs (AMD EPYC), summing to 58 s.", "BoltzTraP2, band interpolation and Boltzmann transport, 2 runs (10 atoms, 7 bands): 3 s (80 irreducible k-points) and 3 s (180 irreducible k-points) on 4 vCPUs (AMD EPYC).", "Together these used 16 vCPU-minutes."]}}